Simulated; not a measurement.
{"formula": "Cs2AgF3", "space_group": "C2/c", "property": "effective masses", "method": {"name": "r²SCAN without spin–orbit coupling or phonons, as the bare bands' conductivity masses, averaged over each edge's carriers at 300 K", "program": "The DFT code and BoltzTraP2 26.3.1", "known_error": "We have no test on bands as narrow as its holes', whose masses depend strongly on the functional, and whose real carriers often hop as small polarons, while in our tests the electrons' masses of 12 semiconductors were 8% off HSE06's."}, "notes": ["A carrier's mass is the harmonic mean over directions.", "The distance to the next band is the least at one k-point, among the states within 0.1 eV of the edge.", "A density-of-states mass gives the effective density of states at 300 K, and can lie under the conductivity mass where a band isn't parabolic.", "Values are capped at 50 mₑ. A heavier mass is only rough, and the interpolation's noise can make it far too light.", "Coordinates of k are in the reciprocal axes of the conventional cell.", "The remaining notes are on the crystal's structure and ground state.", "r²SCAN puts Cu's and Ag's filled d levels too high, so such a compound's gap is typically 1 to 2 eV too narrow, and can close."], "caution": "The crystal's structure or ground state is in some doubt; see the notes after the results.", "structure": {"cell": {"a": 12.122, "b": 7.333, "c": 7.01, "beta": 108.95}, "sites": [["Cs", "8f", 0.1562, 0.161, 0.1828], ["Ag", "4e", 0, 0.5597, 0.25], ["F", "4e", 0, 0.881, 0.25], ["F", "8f", 0.1668, 0.4875, 0.4631]], "relaxed_in": "r²SCAN", "starting_structure": "a calculated one from the Alexandria database"}, "values": {"electron_mass_mₑ": 0.67, "electron_masses_by_direction_mₑ": {"at 11° from the normal to the bc plane": 0.55, "along b": 0.74, "at 11° from c": 0.76}, "electron_density_of_states_mass_mₑ": 0.66, "effective_density_of_conduction_states_at_300_K_per_cm3": 1.3e+19, "conduction_bottom_at": "Γ", "distance_to_the_next_conduction_band_eV": 1.77, "hole_mass_mₑ": 21, "hole_masses_by_direction_mₑ": {"along c": 10, "along b": 31, "normal to the bc plane": "over 50"}, "hole_density_of_states_mass_mₑ": 17, "effective_density_of_valence_states_at_300_K_per_cm3": 1.8e+21, "valence_top_at": "near k = (0.5, 0, 0)", "distance_to_the_next_valence_band_eV": 0.0}, "ground_state": {"method": "r²SCAN", "program": "dft", "energy_above_hull_meV_per_atom": 50, "magnetic_order": "none"}, "notes_on_the_results": {"notes": ["The valence band comes within 0.02 eV of its top at Γ too.", "Holes, whose edge lies at a point near k = (0.5, 0, 0): 10.5 mₑ along c, 30.8 along b and 82 normal to the bc plane, with a harmonic mean of 21.4. Their band comes within 0.02 eV of that edge at Γ, where the gap counts as direct. Their density-of-states mass, with all bands and valleys, is 17.3 mₑ. At the edge's own wavevector, the next band lies 0.14 eV lower. Among the states within 0.1 eV of the edge, that vertical distance falls to zero.", "The remaining notes are on the crystal's structure and ground state.", "Learned potentials relaxed some other structures of this formula and put them higher, and DFT didn't calculate them, so one may still be lower."]}, "run_times": {"this_property": ["r²SCAN single point with band energies, 5 runs (12 atoms, 48 k-points): from 8 s (bands at 55 k-points) to 32 s (bands at 320 k-points) on 16 vCPUs (Intel Xeon), summing to 87 s.", "r²SCAN single point with band energies (12 atoms, 48 k-points, bands at 1 k-point): 12 s on 4 vCPUs (Intel Xeon).", "BoltzTraP2, band interpolation and Boltzmann transport (12 atoms, 3 bands, 325 irreducible k-points): 5 s on 4 vCPUs (AMD EPYC).", "Together these used 24 vCPU-minutes."]}}